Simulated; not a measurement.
{"formula": "PrAuIn", "space_group": "P-62m", "property": "phonon-limited electrical resistivity", "method": {"name": "Harmonic phonons and their coupling to the electrons by linear response in r²SCAN, without spin–orbit coupling, and then the Boltzmann equation, whose result our own script scales to the converged plasma energy", "program": "our DFT code", "known_error": "In our tests it gave 0.35 to 1.6 times the measured resistivities of 37 compounds, and typically 0.85 times, but no crystal in those tests has 4f moments."}, "notes": ["The mesh of phonons stands for a supercell 13 Å wide. The electrons' smearing of 0.4 eV, with which the phonons were calculated, can hide a weak charge-density wave. For the sums over the Fermi surface, the phonons and their coupling were interpolated onto a much denser mesh.", "The resistivity that is given without an axis is the inverse of the conductivity's mean over directions, the mean free path is a mean too, and the plasma energy a root mean square.", "The 4f moments of Pr, which would scatter the carriers too, are left out. Spin–orbit coupling is left out, which may matter with Au.", "In our tests on 20 superconductors, λ in r²SCAN was typically 1.5 times the value inferred from experiment.", "The remaining notes are on the crystal's structure and ground state.", "Pr is calculated as trivalent, with its 4f electrons held in the core, so their moment and levels are left out. Its PAW file is pslibrary's, regenerated with an added f projector that was set by agreement with VASP.", "The ground state's values with spin–orbit coupling are our DFT code's without it, plus the changes that VASP finds in r²SCAN, since our DFT code can't add it with our PAW files that hold 4f electrons in the core."], "caution": "Some of these results are doubtful; see the notes after them.", "structure": {"cell": {"a": 7.801, "c": 4.226}, "sites": [["Pr", "3f", 0.411, 0, 0], ["Au", "1a", 0, 0, 0], ["Au", "2d", "1/3", "2/3", 0.5], ["In", "3g", 0.7503, 0, 0.5]], "relaxed_in": "r²SCAN", "starting_structure": "a measured one from the Crystallography Open Database"}, "values": {"resistivity_300K_microohm_cm": 49, "resistivity_by_axis_300K_microohm_cm": {"a": 78, "c": 28}, "resistivity_rise_300K_percent_per_K": 0.34, "resistivity_77K_microohm_cm": 11, "resistivity_of_8nm_wire_along_best_of_three_axes_300K_microohm_cm": 34, "current_weighted_mean_free_path_300K_nm": 6.1, "drude_lifetime_300K_fs": 11, "electronic_thermal_conductivity_by_wiedemann_franz_300K_W_per_m_K": 15, "plasma_energy_eV": 3.1, "plasma_energy_by_axis_eV": {"a": 2.1, "c": 4.4}, "root_mean_square_fermi_speed_1e6_m_per_s": 0.43, "states_of_both_spins_at_fermi_level_per_eV_per_atom": 0.49, "electron_phonon_coupling_lambda": 0.36, "transport_electron_phonon_coupling": 0.42, "phonon_energy_below_which_half_of_the_transport_coupling_lies_meV": 8.8, "phonon_energy_below_which_half_of_the_resistivity_at_77K_lies_meV": 8.1}, "ground_state": {"method": "r²SCAN", "program": "our DFT code", "energy_above_hull_meV_per_atom": 0, "magnetic_order_without_4f_moments": "none"}, "notes_on_the_results": {"notes": ["In μΩ cm, the resistivity is 1207 times the transport coupling, λ_tr, over the square of the plasma energy in eV, times 0.99 for how fully 300 K excites the phonons, and times 0.94 for the rest: the current favours the states that scatter least, and the bands change within kT of the Fermi level. The rise with temperature and the value at 77 K are by Ziman's formula, which at 77 K lay 10 to 80% above the full Boltzmann equation in our tests.", "The wire is a square one along c, the best of three directions at right angles, whose walls scatter every electron diffusely. Wires in other directions may differ: in our two tests on cubic metals, they gave up to 7% more in NiAl, and about twice as much in ReO₃.", "The mean free path isn't scaled to the converged plasma energy, and its convergence with the mesh for the Fermi surface wasn't checked. With an eighth of the points on the mesh for the Fermi surface, the resistivity comes out within 1%, and the wire's differs by 1%. The full mesh's density of states is within 3% of the converged one. The phonons' own mesh wasn't refined. At q = (0, 0, 0.5) and q = (0.5, 0, 0.5) in the reciprocal axes of the cell that is given, where a distortion would double the primitive cell, the phonons are merely interpolated, so an instability there could be missed.", "The remaining notes are on the crystal's structure and ground state.", "Learned potentials relaxed some other structures of this formula and put them higher, and DFT didn't calculate them, so one may still be lower."]}, "run_times": {"this_property": ["Our DFT code, r²SCAN single point, 2 runs (9 atoms): 19 s (54 k-points) and 38 s (588 k-points) on 4 vCPUs (Intel Xeon).", "Our DFT code, r²SCAN relaxation (9 atoms, 225 k-points, 5 steps): 46 s on 4 vCPUs (Intel Xeon).", "Our DFT code, r²SCAN DFPT electron–phonon coupling with its ground state, Boltzmann resistivity and Eliashberg equations (9 atoms, 324 k-points, 12-point q-mesh, 6,144-point fine k- and q-mesh): 14 min on 60 vCPUs (Intel Xeon).", "Together these used 14 vCPU-hours."]}}